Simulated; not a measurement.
{"series": "Responses to fields and strains: Hf0.5Zr0.5O2 with 4 Y on cation sites and 2 anion vacancies, in a cell of 32 formula units, as a (001) film", "what_changes": "the strain", "about": "These values are gathered from the members' own records, and the series may have further members that aren't given here. A pair of members is compared in the methods that have both. The methods disagree on it if two put it in opposite orders, each by more than any stated margin, and it's otherwise too close to tell if one is within that margin. Signs are counted likewise. A percentage is null where the mean size is within the margin. Agreement between methods doesn't show that they're right.", "quantities": [{"quantity": "the polar phase's static permittivity normal to the film", "methods_and_checks": ["DFT, for one domain at 0 K, from structures that the learned potential PET-MAD proposed. Each functional has its own relaxations. Against measurements, the static permittivity of stress-free cells in r²SCAN+rVV10 had errors of −31 to +145% (8 values) in HfO2 and its alloys and −11 to +27% (6 values) in ZrO2 and its alloys."], "members": [{"member": "-2%", "r²SCAN+rVV10": 27.7, "r²SCAN": 27.5, "PBEsol": 29.5}, {"member": "0%", "r²SCAN+rVV10": 27.7, "r²SCAN": 28.0, "PBEsol": 29.5, "LDA": 28.2}, {"member": "2%", "r²SCAN+rVV10": 28.2, "PBEsol": 29.4, "LDA": 28.2}], "agreement": {"margin": 0.3, "all methods": {"on_each_member's_sign": {"agree": 3, "disagree": 0}, "on_each_pair's_order": {"agree": 0, "disagree": 0, "too_close_to_tell": 3}}, "PBEsol against r²SCAN+rVV10": {"on_each_member's_sign": {"agree": 3, "disagree": 0}, "on_each_pair's_order": {"agree": 0, "disagree": 0, "too_close_to_tell": 3}, "mean_difference": 1.6, "mean_absolute_difference_as_percent_of_the_mean_size": 5.7, "mean_absolute_difference_in_changes_between_members_as_percent_of_their_mean_size": 120.0}, "r²SCAN against r²SCAN+rVV10": {"on_each_member's_sign": {"agree": 2, "disagree": 0}, "on_each_pair's_order": {"agree": 0, "disagree": 0, "too_close_to_tell": 1}, "mean_difference": 0.05, "mean_absolute_difference_as_percent_of_the_mean_size": 0.9, "mean_absolute_difference_in_changes_between_members_as_percent_of_their_mean_size": null}, "LDA against r²SCAN+rVV10": {"on_each_member's_sign": {"agree": 2, "disagree": 0}, "on_each_pair's_order": {"agree": 0, "disagree": 0, "too_close_to_tell": 1}, "mean_absolute_difference_as_percent_of_the_mean_size": 0.9, "mean_absolute_difference_in_changes_between_members_as_percent_of_their_mean_size": 100.0}}}, {"quantity": "the polar phase's e33, in C/m²", "methods_and_checks": ["DFT, for one domain at 0 K, from structures that the learned potential PET-MAD proposed. Each functional has its own relaxations. Signs are for an axis along the polarisation, as counted from the fluorite structure. This quantity wasn't checked against measurements in HfO2 or ZrO2."], "members": [{"member": "-2%", "r²SCAN": -0.08, "PBEsol": -0.14}, {"member": "0%", "r²SCAN": -0.61, "PBEsol": -0.65, "LDA": -0.86}, {"member": "2%", "PBEsol": -1.55, "LDA": -1.44}]}, {"quantity": "the polar phase's d33 with its plane clamped, in pm/V", "methods_and_checks": ["DFT, for one domain at 0 K, from structures that the learned potential PET-MAD proposed. Each functional has its own relaxations. Signs are for an axis along the polarisation, as counted from the fluorite structure. This quantity wasn't checked against measurements in HfO2 or ZrO2."], "members": [{"member": "-2%", "r²SCAN": -0.13, "PBEsol": -0.3}, {"member": "0%", "r²SCAN": -1.44, "PBEsol": -1.59, "LDA": -2.11}, {"member": "2%", "PBEsol": -4.72, "LDA": -4.01}]}, {"quantity": "the monoclinic phase's static permittivity normal to the film, with its long axis (when stress-free) along the film's normal and its twofold axis in the film's plane", "methods_and_checks": ["DFT, for one domain at 0 K, from structures that the learned potential PET-MAD proposed. Each functional has its own relaxations. Against measurements, the static permittivity of stress-free cells in r²SCAN+rVV10 had errors of −31 to +145% (8 values) in HfO2 and its alloys and −11 to +27% (6 values) in ZrO2 and its alloys."], "members": [{"member": "-2%", "r²SCAN+rVV10": 15.5, "r²SCAN": 15.8, "PBEsol": 16.2, "LDA": 15.4}, {"member": "0%", "r²SCAN+rVV10": 15.7, "r²SCAN": 16.2, "PBEsol": 16.5, "LDA": 15.6}], "agreement": {"margin": 0.2, "all methods": {"on_each_member's_sign": {"agree": 2, "disagree": 0}, "on_each_pair's_order": {"agree": 0, "disagree": 0, "too_close_to_tell": 1}}, "r²SCAN against r²SCAN+rVV10": {"on_each_member's_sign": {"agree": 2, "disagree": 0}, "on_each_pair's_order": {"agree": 0, "disagree": 0, "too_close_to_tell": 1}, "mean_difference": 0.4, "mean_absolute_difference_as_percent_of_the_mean_size": 2.6, "mean_absolute_difference_in_changes_between_members_as_percent_of_their_mean_size": null}, "PBEsol against r²SCAN+rVV10": {"on_each_member's_sign": {"agree": 2, "disagree": 0}, "on_each_pair's_order": {"agree": 0, "disagree": 0, "too_close_to_tell": 1}, "mean_difference": 0.75, "mean_absolute_difference_as_percent_of_the_mean_size": 4.8, "mean_absolute_difference_in_changes_between_members_as_percent_of_their_mean_size": null}, "LDA against r²SCAN+rVV10": {"on_each_member's_sign": {"agree": 2, "disagree": 0}, "on_each_pair's_order": {"agree": 0, "disagree": 0, "too_close_to_tell": 1}, "mean_difference": -0.1, "mean_absolute_difference_as_percent_of_the_mean_size": 0.6, "mean_absolute_difference_in_changes_between_members_as_percent_of_their_mean_size": null}}}, {"quantity": "the tetragonal phase's static permittivity normal to the film, with its fourfold axis in the film's plane", "methods_and_checks": ["DFT, for one domain at 0 K, from structures that the learned potential PET-MAD proposed. Each functional has its own relaxations. Against measurements, the static permittivity of stress-free cells in r²SCAN+rVV10 had errors of −31 to +145% (8 values) in HfO2 and its alloys and −11 to +27% (6 values) in ZrO2 and its alloys."], "members": [{"member": "0%", "note": "In every method the tetragonal cell has distorted with the cell's own period, and only 38 to 52% of the Hf and Zr that could have eight bonds keep them. That can halve its permittivity.", "r²SCAN": 32.4, "PBEsol": 33.2, "LDA": 31.4}, {"member": "2%", "note": "In every method the tetragonal cell has distorted with the cell's own period, and only 24 to 33% of the Hf and Zr that could have eight bonds keep them. That can halve its permittivity.", "r²SCAN+rVV10": 32.4, "r²SCAN": 33.9, "PBEsol": 34.0, "LDA": 31.6}]}]}